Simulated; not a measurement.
{"film": "amorphous In–Ga–Zn oxide (In:Ga:Zn = 2:1:3)", "defect": "one added H", "method": "Plane-wave PAW DFT in VASP 6.6.1, with the potentials In_d, Ga_d_GW, Zn, O and H, at 450 eV, in a periodic amorphous cell of about 72 metal atoms, made self-consistent at the one k-point (¼, ¼, ¼). Each run begins with a rough one in PBEsol, which in a charged cell gives a BRMIX warning, as it starts from neutral atoms. Every run is a single point at a structure that r²SCAN relaxed in our DFT code, in a cell that a learned potential had quenched. A defect's structure is a minimum from a search about one site. It needn't be the lowest there, nor its charge the stable one. The cell has one defect for about 100 O, and a uniform background cancels any charge. Its O are matched to the perfect film's by the least movement, which also names any vacant site, and a distance from the defect is from the nearest of that site and its H. The O K edge is the absorption of X-rays by one O's 1s electron, in the dipole approximation, as the mean of three polarisations. The cell is made self-consistent, without spin, with a whole 1s electron or half of one taken from that O and from the cell, in the meta-GGA r²SCAN or LAK. With that density held, the empty levels are found at four special k-points. A line's energy is its level, plus the cost in total energy of the whole hole in the same functional, plus one constant for each method, which puts crystalline ZnO's highest peak at 537.6 eV, the median of seven published spectra, which span 1.1 eV. Lines are Gaussians, 1 eV wide at half height, and there are no vibrations or excitations of a second electron. Everything is for 528 to 548 eV. The edge is where the cross-section first reaches 0.25 Mb, the mean energy is weighted by it, and a peak is a maximum that stands out by 3% of the highest. An initial-state shift is the depth of r²SCAN's 1s level with no hole, less the mean in the perfect cell. For that, the levels of the half of the atoms that lie furthest from the defect are aligned with the perfect cell's. The O is the hydroxyl's, or at a vacancy the one within 4 Å whose level the vacancy changes most, up or down. It's compared with the O at the same site of the perfect film. A film's spectrum would be the mean over all its O. The initial-state shifts aren't corrected for the charged defect's periodic images or background. In, Ga and Zn count as bonded to O within 2.65, 2.35 and 2.5 Å, and to H within 2.45, 2.2 and 2.25, and H to O within 1.3.", "film's_making": "The film is modelled by 7 cubic, periodic and stoichiometric cells of 162 atoms, with no surface and no hydrogen of their own. A learned potential cooled each from a melt, at 10 K/ps from 1,900 to 700 K, at no pressure. 3 more of this film's cells were dropped for beginning to crystallise. r²SCAN relaxed the cells to zero pressure, though a cube keeps a shear stress of about 1 GPa, and aged them: it put a vacancy (neutral, and +2) or a proton at each O, or a hydride beside each metal atom, relaxed, undid that and relaxed again, and kept any form that was over 0.04 eV lower with no O–O or metal–metal bond. A wider search can still find lower ones. A sputtered or ALD film isn't made so, and its structure may differ.", "known_errors": "At three sites in r²SCAN with a whole hole, a 3×3×3 mesh in place of the four k-points changed the cross-section by 1% on average, and moved the edge and peaks by at most 0.1 eV, though a faint peak can come or go. No larger cell was tried, and no second code has repeated a spectrum.", "lab_check": "Six measured peaks of crystalline β-Ga₂O₃, In₂O₃ and Mg(OH)₂ were compared with our nearest ones. On the scale that we had fixed beforehand, from the highest peaks of ZnO and MgO, r²SCAN's with a whole hole were 1.0 eV off on average, or 30% of the peaks' spacing, which misses our bar of 15%. That matched different peaks of MgO, so after seeing the spectra we set the scale here on ZnO alone. On it the miss is 0.5 eV (15%) with a whole hole in either functional, which is no fresh test. Half a hole does as well on the oxides, but gives no separate first peak in the hydroxide. The heights weren't checked, and we found no measured spectrum of a film like these or of a defect.", "series": "O K edges: added H atoms in amorphous In–Ga–Zn oxide (In:Ga:Zn = 2:1:3)", "cell": {"name": "cell 5, site 106", "atoms_with_no_defect": "In24 Ga12 Zn36 O90", "side_Å": 12.71, "film's_density_g/cm³": 6.06}, "charge": "+1", "hydrogen_is": "a hydroxyl", "atoms_within_4_Å_of_the_defect_or_described_below,_by_their_numbers_in_this_cell,_xyz_in_Å": "H 162: 0.00 0.00 0.00; O 147: -0.20 0.13 -0.95; O 103: 0.08 0.07 2.30; Ga 29: -0.34 -1.69 -1.72; O 107: 2.54 0.55 0.11; Zn 44: -0.70 2.31 -1.00; Zn 69: -1.04 1.58 1.87; In 18: 1.85 0.34 -1.94; O 134: 0.26 2.69 0.77; O 79: -2.26 1.81 0.39; Ga 32: 1.94 2.07 1.06; O 146: 1.53 -1.73 -2.00; O 155: -0.97 -2.91 -0.50; O 158: -2.79 -1.10 1.20; Ga 33: -3.23 0.27 0.07; Zn 56: 0.26 -1.67 2.80; O 130: -2.95 -0.87 -1.30; O 106: 1.21 2.38 -2.07; Zn 71: 3.06 -0.37 1.77; O 98: -1.18 -1.37 -3.30; Ga 27: -2.80 -2.53 -0.14", "about_this_form": ["A wider search in r²SCAN has since found a lower form at this site and charge."], "O": "atom 147", "is": "a hydroxyl's O", "neighbours_(and_how_many_O_each_metal_has)": "Ga at 1.98 Å (4 O), Zn at 2.25 Å (5 O), In at 2.29 Å (6 O); H at 0.975 Å", "from_the_defect_Å": 0.97, "in_the_perfect_film": "Ga at 1.89 Å (4 O), Zn at 2.07 Å (5 O), Zn at 2.09 Å (4 O), In at 2.20 Å (6 O)", "moved_from_there_Å": 0.2, "initial-state_shift_in_r²SCAN_eV": 1.1, "of_which_the_change_from_the_perfect_film_eV": 1.2, "absorption_in_the_perfect_film": {"cross-section_in_Mb_at_every_0.5_eV_from_528_eV": {"r²SCAN, whole hole": "0.00 0.00 0.00 0.00 0.00 0.01 0.02 0.07 0.15 0.28 0.53 0.90 1.14 1.14 1.00 0.78 0.66 0.71 0.85 0.96 0.92 0.82 0.74 0.63 0.57 0.55 0.52 0.49 0.46 0.42 0.37 0.33 0.31 0.32 0.32 0.32 0.34 0.38 0.39 0.38 0.37", "r²SCAN, half a hole": "0.00 0.00 0.00 0.00 0.01 0.03 0.06 0.11 0.17 0.28 0.51 0.75 0.94 1.10 1.06 0.86 0.75 0.80 1.00 1.09 1.05 1.03 0.98 0.89 0.81 0.74 0.68 0.64 0.61 0.56 0.48 0.41 0.40 0.39 0.38 0.38 0.41 0.43 0.44 0.43 0.41", "LAK, whole hole": "0.00 0.00 0.00 0.00 0.00 0.01 0.03 0.08 0.17 0.31 0.58 0.92 1.12 1.12 0.94 0.73 0.64 0.70 0.84 0.93 0.86 0.76 0.67 0.58 0.54 0.53 0.53 0.50 0.46 0.41 0.37 0.32 0.30 0.31 0.31 0.31 0.33 0.37 0.38 0.38 0.36"}, "peaks_in_eV_(and_Mb)": {"r²SCAN, whole hole": "534.2 (1.16), 537.6 (0.96)", "r²SCAN, half a hole": "534.6 (1.12), 537.5 (1.09)", "LAK, whole hole": "534.2 (1.15), 537.5 (0.93)"}, "edge_eV": {"r²SCAN, whole hole": 532.41, "r²SCAN, half a hole": 532.4, "LAK, whole hole": 532.31}, "mean_energy_eV": {"r²SCAN, whole hole": 538.63, "r²SCAN, half a hole": 538.95, "LAK, whole hole": 538.58}}, "absorption_with_the_defect": {"cross-section_in_Mb_at_every_0.5_eV_from_528_eV": {"r²SCAN, whole hole": "0.00 0.00 0.00 0.00 0.00 0.00 0.00 0.00 0.00 0.02 0.06 0.15 0.29 0.57 1.02 1.43 1.52 1.40 1.13 0.90 0.94 1.10 1.09 0.92 0.74 0.61 0.53 0.48 0.45 0.43 0.38 0.34 0.34 0.35 0.36 0.36 0.35 0.33 0.32 0.33 0.35", "r²SCAN, half a hole": "0.00 0.00 0.00 0.00 0.00 0.00 0.00 0.00 0.01 0.03 0.06 0.12 0.20 0.35 0.60 0.78 0.91 1.09 1.07 1.00 1.07 1.41 1.63 1.43 1.11 0.92 0.84 0.77 0.69 0.58 0.50 0.45 0.44 0.45 0.44 0.44 0.41 0.39 0.38 0.40 0.41", "LAK, whole hole": "0.00 0.00 0.00 0.00 0.00 0.00 0.00 0.00 0.00 0.02 0.07 0.18 0.33 0.63 1.05 1.40 1.51 1.37 1.10 0.87 0.87 1.00 1.03 0.90 0.73 0.59 0.51 0.46 0.44 0.43 0.39 0.35 0.33 0.34 0.36 0.36 0.35 0.33 0.32 0.32 0.34"}, "peaks_in_eV_(and_Mb)": {"r²SCAN, whole hole": "535.9 (1.53), 538.7 (1.12)", "r²SCAN, half a hole": "536.7 (1.11), 539.0 (1.63)", "LAK, whole hole": "535.9 (1.52), 538.8 (1.04)"}, "edge_eV": {"r²SCAN, whole hole": 533.88, "r²SCAN, half a hole": 534.21, "LAK, whole hole": 533.76}, "mean_energy_eV": {"r²SCAN, whole hole": 539.15, "r²SCAN, half a hole": 539.92, "LAK, whole hole": 539.11}}, "change_from_the_perfect_film_eV": {"edge": {"r²SCAN, whole hole": 1.46, "r²SCAN, half a hole": 1.81, "LAK, whole hole": 1.45}, "mean energy": {"r²SCAN, whole hole": 0.52, "r²SCAN, half a hole": 0.97, "LAK, whole hole": 0.53}}, "run_times": ["r²SCAN ground state, with core levels and field gradients, in VASP, 2 runs (162 to 163 atoms): 578 to 600 s each on 16 vCPUs (AMD EPYC, Intel Xeon).", "r²SCAN single point with a core hole, and its absorption at that density, in VASP, 2 runs (162 to 163 atoms): 1,689 to 2,089 s each on 16 vCPUs (AMD EPYC, Intel Xeon).", "r²SCAN single point with half a core hole, and its absorption at that density, in VASP, 2 runs (162 to 163 atoms): 1,923 to 2,371 s each on 16 vCPUs (Intel Xeon).", "LAK single point with a core hole, and its absorption at that density, in VASP, 2 runs (162 to 163 atoms): 1,409 to 2,409 s each on 16 vCPUs (AMD EPYC, Intel Xeon).", "LAK ground state, with core levels and field gradients, in VASP, 2 runs (162 to 163 atoms): 802 to 900 s each on 16 vCPUs (AMD EPYC, Intel Xeon)."]}